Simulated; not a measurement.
{"kind": "a ferroelectric domain wall's energy and its barrier to moving", "material": "ZrO₂", "phase": "the polar orthorhombic phase (Pca2₁), with its long axis a, its polar and spacer layers of oxygen stacked along b, and its polar axis c. Its non-polar parent is taken as the cubic fluorite", "condition": "a bulk crystal strained across its polar axis, by 0% along a and +3% along b, with c relaxed, as in a film", "wall": "180° wall on (010), with the tetragonal pattern reversed and the polar layers in register, which is locally Pbca", "domains": "B is A under the operation (a,b,−c) about a cation's site of the cubic fluorite. The tetragonal pattern is the oxygen columns' alternating shift along a.", "route": "As the wall moves, each oxygen stays within its own tetrahedron of cations. A layer at the wall can shear into the monoclinic phase, which may be lower, and isn't counted as a form of this wall.", "method": "Plane-wave PAW DFT at 0 K, with no applied field and no zero-point energy, in our DFT code, whose builds are named with the runs below. The main method is r²SCAN+rVV10, on whose forces the structures were relaxed. The periodic cell has 132 sites and two walls, and is 57 Å long. Its first two vectors are the single domain's, and its third was free, under that domain's own stress, so that the energies are enthalpies. The two domains were joined at a plane and relaxed, from 1 start. The learned potential PET-MAD then relaxed 15 shaken or shifted copies of one wall, and found no other low form that passed our tests, which bar a sheared one. The step is a climbing elastic band of 9 images, on which one wall moves by 5.21 Å to its next like place, everywhere at once. PET-MAD relaxed 4 starting paths, and DFT 2 of them, with steps that the potential proposed. The barrier counts from the wall's own form, and a band can pass a monoclinic layer that lies lower than its images show. For those starts and steps, a rough term for long-range electric fields was added to the potential. All that was done again in r²SCAN and PBEsol, each from its own relaxed crystal. The values in LDA and HSE06 are single points on the main method's structures, stretched to each one's own lattice, which tend to agree better than separate relaxations would. Our DFT code's energies are on a 4×4×1 k-mesh through Γ, where the relaxations had it shifted, at a cutoff of 540 eV (510 in HSE06). Its search for lower electronic states was on for each of those points, which were closed shells, without spin. A real wall moves far more easily, by small nuclei and with the help of heat.", "numerical_checks": "In a few early wurtzites and PbTiO₃, VASP's wall energies and barriers on the same structures lay within 3% of these. In 19 walls a search three times as wide changed no energy by over 0.1%, and lowered no barrier by over 3.4 mJ/m² (7%). In short cells of 17 wurtzites and PbTiO₃ the RPA's wall energies lay 3 to 14% over r²SCAN's, and its barriers within 9%. In AgI, CuI and CuBr its energies were 25 to 290% higher, and its barriers up to 41%. In nine fluorites its energies lay within 3%, but for the Pbca wall's, which were about 10 mJ/m² (35 to 71%) lower, and its barriers were up to 54% higher. In longer cells GaN's values moved by under 1%, and the energy and barrier of PbTiO₃'s 90° wall by 1.5 and 11%.", "series": ["The 180° wall on (010), with the tetragonal pattern reversed and the polar layers in register, which is locally Pbca, moving so that each oxygen stays within its own tetrahedron of cations, in bulk ZrO₂ that is strained across its polar axis, changing the strain along b"], "lab_check": "No measured wall energy, barrier or binding energy was found for HfO₂ or ZrO₂, so these values are unchecked. Of the first twelve 180° walls calculated in Hf₀.₅Zr₀.₅O₂, the main method's lowest is the one that is locally Pbca, which is the one that has been imaged (PMC8814215). That is a weak test, since earlier calculations agree. A preprint's line scans find more La at two of HfO₂'s walls than in the domains (arXiv:2603.15041), and our mark, set beforehand, was that La paired with a vacancy binds by over 0.05 eV at more than half of the walls. It does so at four of the six that were calculated, one of them by only 0.07 eV, and the other two give no binding, since the vacancy hops. That too is weak, as it tests only a sign, and our rule for telling a hop was settled after those runs.", "wall_energy_mJ_per_m2": {"r²SCAN+rVV10": 5.6, "r²SCAN": 17.8, "PBEsol": 8.3, "LDA": -2.3, "HSE06": 23.4}, "barrier_to_one_step_mJ_per_m2": {"r²SCAN+rVV10": 479.7, "r²SCAN": 463.3, "PBEsol": 446.2, "LDA": 442.5, "HSE06": 459.8}, "agreement": "The methods disagree on the sign of the wall's energy, and span 110% of the largest value. The methods agree on the sign of the barrier, and span 8% of the largest value.", "frame": "The wall lies in the xy plane, with the domain A above it and B below, and a step moves it upwards, so that B grows. From the non-polar parent, A's cations are shifted against its anions towards +x, and B's towards −x, and at a 90° wall both towards +z as well. A row is a line of atoms along x.", "in_r²SCAN+rVV10": {"single_domain": {"lattice_Å": {"a": 5.271, "b": 5.212, "c": 5.033}, "tensile_stress_GPa": {"a": 2.9, "b": 10.5, "c": 0.0}, "change_of_polarisation_as_the_wall_passes_by_Berry_phases_µC_per_cm2": 97.5}, "expansion_across_the_wall_pm": -3, "offset_of_A's_cation_lattice_from_B's_along_x_and_y_pm": [-7, 0], "rows_across_the_wall": {"columns": "element, height above the wall (Å), shift along x (Å) from the middle of its four cations in the cubic parent", "rows": ["O -7.8 0.542", "O -7.8 0.544", "O -5.2 0.011", "O -5.2 0.011", "O -2.6 0.577", "O -2.6 0.588", "O 0.0 0.013", "O 0.0 -0.013", "O 2.6 -0.588", "O 2.6 -0.577", "O 5.2 -0.011", "O 5.2 -0.012", "O 7.8 -0.543", "O 7.8 -0.541"]}, "bonds_and_charges": {"about": "An ion's neighbours are the counter-ions within 1.27 times the mean of its three shortest bonds.", "in_a_domain": {"O": {"least_and_most_Bader_charge": [-1.35, -1.34]}, "Zr": {"ions_by_number_of_neighbours": {"7": 4}, "shortest_mean_longest_bond_Å": [2.062, 2.175, 2.284], "least_and_most_Bader_charge": [2.69, 2.69]}}, "within_2.9_Å_of_the_wall": {"O": {"least_and_most_Bader_charge": [-1.35, -1.34]}, "Zr": {"ions_by_number_of_neighbours": {"7": 4}, "shortest_mean_longest_bond_Å": [2.066, 2.172, 2.244], "least_and_most_Bader_charge": [2.69, 2.7]}}, "the_same_at_the_top_of_the_step": {"O": {"least_and_most_Bader_charge": [-1.36, -1.35]}, "Zr": {"ions_by_number_of_neighbours": {"8": 4}, "shortest_mean_longest_bond_Å": [2.087, 2.249, 2.48], "least_and_most_Bader_charge": [2.7, 2.7]}}}, "step": {"wall's_area_in_the_cell_Å2": 26.5, "images'_energies_meV": [0, 34, 242, 646, 791, 794, 791, 652, 244, 33, 0], "share_of_the_step's_dipole_by_formal_charges": [0.0, 0.05, 0.16, 0.31, 0.47, 0.5, 0.53, 0.69, 0.84, 0.95, 1.0], "furthest_move": "O, by 1.72 Å", "order": "The cell's 2 moving rows go partly out of step.", "field_that_would_tilt_every_image_below_the_start_to_first_order_MV_per_cm": 25.0}}, "in_r²SCAN": {"lattice_Å": {"a": 5.286, "b": 5.224, "c": 5.048}, "tensile_stress_GPa": {"a": 2.6, "b": 10.4, "c": 0.0}, "change_of_polarisation_as_the_wall_passes_by_Berry_phases_µC_per_cm2": 92.8}, "in_PBEsol": {"lattice_Å": {"a": 5.256, "b": 5.202, "c": 5.019}, "tensile_stress_GPa": {"a": 2.8, "b": 10.1, "c": 0.0}, "change_of_polarisation_as_the_wall_passes_by_Berry_phases_µC_per_cm2": 99.2}, "band_edges": {"about": "On the k-mesh, with the potentials lined up in the middles of the domains.", "r²SCAN+rVV10": {"gap_of_a_single_domain_eV": 4.307, "gap_of_the_cell_with_walls_eV": 4.189, "shifts_of_its_valence_and_conduction_edges_eV": [-0.01, -0.13]}, "HSE06": {"gap_of_a_single_domain_eV": 5.439, "gap_of_the_cell_with_walls_eV": 5.312, "shifts_of_its_valence_and_conduction_edges_eV": [-0.01, -0.13]}}, "structure_in_r²SCAN+rVV10": {"about": "The atoms within 5.5 Å of the plane where the domains were joined, in Å.", "cell": [[5.033, 0.0, 0.0], [0.0, 5.271, 0.0], [0.0, 0.002, 57.283]], "atoms": ["O 1.308 1.426 -5.025", "O 3.824 1.209 -5.025", "O 1.308 4.063 -5.380", "O 3.824 3.843 -5.380", "Zr 0.041 2.794 -3.980", "Zr 2.557 -0.159 -3.980", "O 1.860 0.687 -2.220", "O 4.376 1.949 -2.220", "O 1.871 3.323 -2.975", "O 4.387 4.584 -2.975", "Zr 0.008 0.168 -1.212", "Zr 2.524 2.467 -1.211", "O 1.275 1.369 0.198", "O 3.791 1.267 0.198", "O 1.248 3.903 -0.201", "O 3.764 4.004 -0.201", "Zr -0.002 2.804 1.209", "Zr 2.515 -0.168 1.209", "O 0.652 1.949 2.972", "O 3.168 0.687 2.972", "O 0.663 4.585 2.217", "O 3.179 3.322 2.217", "Zr -0.035 0.159 3.977", "Zr 2.482 2.477 3.977", "O 1.215 1.208 5.377", "O 3.731 1.428 5.377", "O 1.214 3.846 5.023", "O 3.730 4.062 5.022"]}, "run_times": ["r²SCAN+rVV10 relaxation of the unit cell in our DFT code, with starts or steps proposed by the learned potential PET-MAD, and its Berry phases, 2 runs (12 atoms): 42 to 62 s each on 8 vCPUs (AMD EPYC).", "r²SCAN+rVV10 relaxations and elastic bands of a clean wall in our DFT code, with starts or steps proposed by the learned potential PET-MAD and a rough term for long-range fields (132 atoms): 6,010 s on 16 vCPUs (Intel Xeon).", "r²SCAN+rVV10 single points in our DFT code, with a search for lower electronic states (132 atoms): 780 s on 16 vCPUs (Intel Xeon).", "LDA relaxation of the unit cell in our DFT code, with starts or steps proposed by the learned potential PET-MAD, and its Berry phases, 2 runs (12 atoms): 42 to 99 s each on 8 vCPUs (AMD EPYC, AMD EPYC 9755).", "LDA single points in our DFT code, with a search for lower electronic states (132 atoms): 269 s on 16 vCPUs (Intel Xeon).", "HSE06 relaxation of the unit cell in our DFT code, with starts or steps proposed by the learned potential PET-MAD, 2 runs (12 atoms): 51 to 73 s each on 8 vCPUs (AMD EPYC).", "HSE06 single points in our DFT code, with a search for lower electronic states (132 atoms): 3,172 s on 32 vCPUs (Intel Xeon).", "r²SCAN relaxation of the unit cell in our DFT code, with starts or steps proposed by the learned potential PET-MAD, and its Berry phases, 2 runs (12 atoms): 49 to 106 s each on 8 vCPUs (AMD EPYC, Intel Xeon).", "r²SCAN relaxations and elastic bands of a clean wall in our DFT code, with starts or steps proposed by the learned potential PET-MAD and a rough term for long-range fields (132 atoms): 8,700 s on 16 vCPUs (AMD EPYC).", "r²SCAN single points in our DFT code, with a search for lower electronic states (132 atoms): 725 s on 16 vCPUs (Intel Xeon).", "PBEsol relaxation of the unit cell in our DFT code, with starts or steps proposed by the learned potential PET-MAD, and its Berry phases, 2 runs (12 atoms): 51 to 66 s each on 8 vCPUs (AMD EPYC).", "PBEsol relaxations and elastic bands of a clean wall in our DFT code, with starts or steps proposed by the learned potential PET-MAD and a rough term for long-range fields (132 atoms): 4,981 s on 16 vCPUs (Intel Xeon).", "PBEsol single points in our DFT code, with a search for lower electronic states (132 atoms): 157 s on 16 vCPUs (AMD EPYC)."]}